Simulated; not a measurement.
{"formula": "Ba2SiO4", "space_group": "Pnma", "property": "surface energy and band edges", "of": {"face": "(1 0 0)", "termination": "Ba, with 3 O at 0.24 Å, Si at 0.83 Å and BaO at 2.47 Å beneath it as cut"}, "method": {"name": "r²SCAN on a slab, with HSE06 for the band edges that are marked so", "program": "dft", "known_error": "In our tests on ten faces, ionisation energies were on average 0.4 eV off in HSE06 and 0.8 in r²SCAN, and up to 1.1 and 1.7 too low (MgO), and seven faces' affinities 0.3 and 0.4 eV off on average, and up to 0.9 and 1.2; the surface energy is untested."}, "notes": ["The band edges are the crystal's own, and leave out the face's states in the gap.", "The cut isn't flat, but goes round some atoms.", "The cut breaks 37.0 Ba–O (2.70 to 3.23 Å) bonds per nm², for the two new faces together.", "The slab is bare and stoichiometric. A learned potential (PET-OMat) chose its cut and starting positions, from which r²SCAN relaxed it, with its middle held. A reconstruction may have been missed.", "The remaining notes are on the crystal's structure and ground state.", "The gap in r²SCAN is typically 20 to 30% too narrow, by our tests."], "caution": "Some of these results are doubtful; see the notes after them.", "values": {"surface_energy_J_per_m2": 0.93, "ionisation_energy_eV": 5.3, "electron_affinity_eV": -0.1, "ionisation_energy_hse06_eV": 6.04, "electron_affinity_hse06_eV": -0.39, "gap_at_face_eV": 3.48, "filled_surface_states_above_valence_top_eV": 0.68, "empty_surface_states_below_conduction_bottom_eV": 1.24, "tensile_surface_stress_averaged_over_directions_N_per_m": 0.4, "outer_atoms_move_out_from_slab_middle_A": {"Ba": 0.08}}, "structure": {"cell": {"a": 7.521, "b": 5.802, "c": 10.257}, "sites": [["Ba", "4c", 0.0086, 0.25, 0.1943], ["Ba", "4c", 0.339, 0.25, 0.9155], ["Si", "4c", 0.272, 0.25, 0.5794], ["O", "4c", 0.1941, 0.25, 0.4291], ["O", "4c", 0.4885, 0.25, 0.584], ["O", "8d", 0.1928, 0.0189, 0.6498]], "relaxed_in": "r²SCAN", "starting_structure": "a guess, made by putting other elements into another crystal's structure, and relaxing or resizing it with learned potentials", "slab": {"atoms": 84, "thickness_A": 22.6, "surface_cell": {"a": 5.8, "b": 10.26, "gamma": 90.0}}}, "ground_state": {"method": "r²SCAN", "program": "dft", "energy_above_hull_meV_per_atom": 0, "magnetic_order": "none"}, "notes_on_the_results": {"notes": ["The lowest of the face's empty states lies only 1.14 eV under the vacuum level, and so may reach well outside the face.", "The remaining notes are on the crystal's structure and ground state.", "The crystal's relaxation began in space group P2_1/c with 28 atoms in the primitive cell, and ended within 0.03 Å of the higher symmetry of space group Pnma."]}, "run_times": {"this_property": ["The learned potential PET-OMat, first guess at the structure, which DFT may not use (28 atoms): 15 s on 4 vCPUs (AMD EPYC).", "The learned potential PET-OMat, screening and relaxations of candidate slabs, 3 runs (at most 128 atoms): from 2.2 min (1 face) to 9.2 min (13 faces) on 16 vCPUs (Intel Xeon), summing to 16 min.", "r²SCAN relaxation in a fixed cell, 6 runs (cell with vacuum): from 19 s (28 atoms, 9 k-points, 6 steps) to 49 s (84 atoms, 6 k-points, 6 steps) on 16 vCPUs (AMD EPYC), summing to 3.6 min.", "r²SCAN single point, 5 runs (28 atoms): from 24 s (36 k-points) to 42 s (12 k-points, cell with vacuum) on 4 vCPUs (AMD EPYC), summing to 2.5 min.", "r²SCAN single point, 7 runs (cell with vacuum): from 12 s (56 atoms, 3 k-points) to 48 s (84 atoms, 8 k-points) on 16 vCPUs (AMD EPYC), summing to 3.4 min.", "r²SCAN single point with band energies, 3 runs (bands at 22 k-points, cell with vacuum): from 76 s (56 atoms, 12 k-points) to 2.1 min (84 atoms, 8 k-points) on 16 vCPUs (AMD EPYC), summing to 5.3 min.", "r²SCAN single point with band energies (28 atoms, 18 k-points, bands at 1 k-point): 13 s on 4 vCPUs (AMD EPYC).", "HSE06 single point with band energies (28 atoms, 18 k-points, bands at 1 k-point): 21 s on 16 vCPUs (AMD EPYC).", "HSE06 single point, 3 runs (cell with vacuum): from 32 s (28 atoms, 6 k-points) to 1.7 min (56 atoms, 6 k-points) on 16 vCPUs (AMD EPYC), summing to 3.4 min.", "Together these used 8.7 vCPU-hours.", "These runs were for 3 cuts of its faces together."]}}